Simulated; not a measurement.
{"fragment": "CH3C(O)2N", "formula": "C2H3NO2", "face": "Cu(111)", "about": "Part of a network of reactions for the thermal atomic layer deposition of Cu on itself. The slab was cut from the crystal at rev-vdW-DF2's lattice (a = 3.608 Å), and is 6.2 Å thick, with its lowest 50% of atoms held. In rev-vdW-DF2's tests of this slab with Cl, CO and an adatom, a finer k-mesh than the energies' moved an energy of adsorption by up to 0.02 eV (1.4%), a wider cell (where the site was the same) by 0.03 eV (2.2%), and more held layers by 0.04 eV (3.0%), where the percentages are of those energies' mean size.", "method": "Plane-wave PAW DFT. rev-vdW-DF2 made the structures and vibrations, from starts that learned potentials proposed, and r²SCAN+rVV10, optB88-vdW and RPBE are single points on those structures. optB88-vdW is close kin to rev-vdW-DF2, so their agreement shows little, and RPBE has no dispersion, so it binds large fragments too weakly. A star marks what is adsorbed. Each fragment is alone in its cell on a clean face, where a film that grows is crowded and rough. Energies are electronic, with no zero-point energy unless they say so. The slab is Cu64, with its lowest 32 atoms held, in a cell of 0.90 nm² by 22.5 Å, with a dipole correction. Its k-mesh is 2×2 shifted for structures and 4×4 shifted for energies, which are extrapolated from a Gaussian smearing of 0.2 eV. Each energy had a search for lower electronic states. rev-vdW-DF2's also tested for a magnet, and the other methods have spin only where it found one. Free molecules and solids were relaxed in rev-vdW-DF2 too, in cells and meshes of their own, and each method has one cutoff for them and the slab. Atoms count as bonded within 1.22 times the sum of their covalent radii plus 0.1 Å, and hollows of different stacking aren't told apart. Wavenumbers are with the slab held still, so by the reduced mass the stretch of a bond to one of its atoms is too low, by up to about half where that atom is much the lighter.", "search": "The learned potential PET-MAD relaxed 112 starts, which were made by docking it at random sites. It then tried 96 changes to the lowest. Another learned potential relaxed 144 more starts. DFT relaxed 5 of the proposed structures.", "known_errors": ["Against 9 binding energies of H, O and small molecules on Ru, Rh and Ir, derived from measurements, the mean absolute error was 0.33 eV (29% of the mean size) in rev-vdW-DF2, 0.49 (43%) in r²SCAN+rVV10, 0.33 (29%) in optB88-vdW and 0.29 (25%) in RPBE. In rev-vdW-DF2, all of them were too strong. RPBE's error is mostly that of NH₃ and two alkanes, which it binds too weakly or not at all. In rev-vdW-DF2, 7 differences between them of over 0.2 eV (0.61 on average) were 25% off, and 100% had the right sign. So rev-vdW-DF2 missed our pass mark (0.2 eV and 25%, with differences under 50% off and 85% right in sign). Trends between faces are barely tested. No measured case had a halogen, a precursor or a large ligand, or was on Mo or a compound.", "A random 75 early fragments were searched again, about three times as hard and from another seed. In rev-vdW-DF2 that found a state over 0.1 eV lower (3% of a mean formation energy) in 6 of them, by at most 0.8 eV. The larger ones among them had had about 50 to 65 starts on PET-MAD, where later ones have 112."], "first_starts_that_became_something_else_on_PET-MAD": {"cyclo[C(CH3)(O)NO]*": 24, "CH3C(O)N* + O*": 7, "CH3NC(O)O*": 5, "CH3C(O)ON*": 2, "others": 2}, "formation_energy_eV": {"reaction": "2 CH4(g) + NH3(g) + 2 H2O(g) → CH3C(O)2N* + 6 H2(g)", "rev-vdW-DF2": 4.7, "r²SCAN+rVV10": 4.65, "optB88-vdW": 4.52, "RPBE": 6.52, "range": "2.00 eV, 39% of their mean size (0.18 eV without RPBE)", "signs": "agree"}, "in_rev-vdW-DF2": {"bonded": "C to 1 Cu; N to 3 Cu; O to 2 Cu (×2)", "bonds_to_the_slab_Å": {"C5–Cu(s)": [2.25], "N6–Cu(s)": [1.9, 1.91, 1.99], "O7–Cu(s)": [2.03, 2.09], "O8–Cu(s)": [2.03, 2.08]}, "own_bonds_Å": {"C1–H2": 1.1, "C1–H3": 1.1, "C1–H4": 1.1, "C1–C5": 1.52, "C5–N6": 1.49, "C5–O7": 1.45, "C5–O8": 1.46}, "bader_charge_e": -1.81, "bader_charges_e": {"C1": 0.05, "H2": 0.02, "H3": 0.02, "H4": 0.02, "C5": 1.1, "N6": -1.01, "O7": -1.02, "O8": -1.0}, "work_function_eV": {"clean": 5.02, "with_it": 5.03}, "d_band_centre_of_the_bonded_atoms_when_clean_eV": -2.44, "largest_move_of_a_slab_atom_Å": 0.38, "wavenumbers_cm-1": "135 159 173 208 216 292 299 426 445 548 582 591 675 711 806 1028 1035 1116 1340 1420 1425 2965 3044 3048", "poses_and_their_eV_above_it_on_the_structures_mesh": [["C to 1 Cu; N to 3 Cu; O to 2 Cu (×2)", 0.0], ["C to 1 Cu; N to 3 Cu; O to 2 Cu (×2)", 0.09], ["N to 3 Cu; O to 2 Cu (×2)", 0.28]], "structure_Å": "C1 0.00 0.00 3.38; H2 -0.05 -1.06 3.67; H3 -0.92 0.51 3.70; H4 0.87 0.48 3.85; C5 0.14 0.11 1.87; N6 -0.98 -0.53 1.14; O7 0.21 1.50 1.48; O8 1.38 -0.55 1.46; Cu(s) 0.16 0.10 -0.38; Cu(s) -1.14 -2.17 0.16; Cu(s) -2.46 0.13 0.15; Cu(s) -1.16 2.33 0.14; Cu(s) 1.46 2.33 0.12; Cu(s) 1.42 -2.15 0.12; Cu(s) 2.73 0.13 0.10"}, "doubts": ["Some of these results are doubtful; see the notes after them."], "notes_on_the_results": {"doubts": ["In DFT 2 of its 5 starts didn't stay whole, and the lowest of those became CH3C(O)N* + O*, so this minimum may be a high and short-lived one, whose energy is no guide to how strongly the face binds it."]}, "run_times": ["a search for a fragment's poses with the learned potential PET-MAD (72 atoms): 821 s on 16 vCPUs (Intel Xeon).", "relaxations with a learned potential, and not DFT (72 atoms): 18 s on one shared H100.", "rev-vdW-DF2 relaxation of a slab, 6 runs (64 to 72 atoms): 33 to 798 s each on 16 vCPUs (AMD EPYC, Intel Xeon).", "rev-vdW-DF2 single point on a slab, with a search for lower electronic states, 3 runs (64 to 72 atoms): 61 to 468 s each on 16 vCPUs (AMD EPYC, Intel Xeon).", "r²SCAN+rVV10 single point on a slab, with a search for lower electronic states, 2 runs (64 to 72 atoms): 156 to 599 s each on 16 vCPUs (AMD EPYC, Intel Xeon).", "optB88-vdW single point on a slab, with a search for lower electronic states, 2 runs (64 to 72 atoms): 51 to 158 s each on 16 vCPUs (AMD EPYC).", "RPBE single point on a slab, with a search for lower electronic states, 2 runs (64 to 72 atoms): 42 to 95 s each on 16 vCPUs (AMD EPYC, Intel Xeon).", "rev-vdW-DF2 force constants of an adsorbate by finite differences in the DFT code, 2 runs (72 atoms): 402 to 674 s each on 16 vCPUs (AMD EPYC, Intel Xeon)."]}